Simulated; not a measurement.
{"formula": "Mg2SCl2", "space_group": "P-3m1", "property": "spin–orbit splittings at the band edges", "method": {"name": "r²SCAN with spin–orbit coupling", "program": "dft", "known_error": "In our tests on 11 semiconductors with no atom heavier than tellurium, r²SCAN's split-off energies were typically 5% under the measured ones (in Carrier and Wei, arXiv:cond-mat/0403409), while its gaps are usually too narrow, and its spin splittings have had only one test against measurement (Sakano et al., arXiv:1205.3005)."}, "notes": ["The bands, and so the gap, were made self-consistent with spin–orbit coupling, with no atom moved.", "The crystal has an inversion, which with time reversal keeps every level twofold, so no band's spins are split.", "The remaining notes are on the crystal's structure and ground state.", "The gap in r²SCAN+rVV10 is typically 20 to 30% too narrow, by our tests."], "structure": {"cell": {"a": 3.647, "c": 8.812}, "sites": [["Mg", "2d", "1/3", "2/3", 0.1712], ["S", "1a", 0, 0, 0], ["Cl", "2d", "1/3", "2/3", 0.6751]], "relaxed_in": "r²SCAN+rVV10", "starting_structure": "a calculated one from the Alexandria database"}, "values": {"r²SCAN_gap_without_the_coupling_eV": 4.7, "r²SCAN_gap_with_the_coupling_eV": 4.67, "valence_top_at": "Γ", "conduction_bottom_at": "M", "valence_spin_splitting_meV": 0, "valence_spin_splitting_coefficient_α_eV_Å": 0, "conduction_spin_splitting_meV": 0, "conduction_spin_splitting_coefficient_α_eV_Å": 0}, "ground_state": {"method": "r²SCAN+rVV10", "program": "dft", "energy_above_hull_meV_per_atom": 3, "magnetic_order": "none"}, "notes_on_the_results": {"notes": ["Without the coupling, neither edge is a threefold level that lies clear of the other bands, so no split-off energy is given."]}, "run_times": {"this_property": ["r²SCAN single point, 2 runs (5 atoms): 4 s (144 k-points) and 5 s (450 k-points) on 4 vCPUs (Intel Xeon).", "r²SCAN single point with band energies, 3 runs (5 atoms, 144 k-points): from 4 s (bands at 26 k-points) to 7 s (bands at 100 k-points) on 4 vCPUs (Intel Xeon), summing to 16 s.", "r²SCAN+SOC single point with band energies (5 atoms, 144 k-points, with a search for the band edges over many further k-points): 8 s on 16 vCPUs (Intel Xeon).", "Together these used 3.8 vCPU-minutes."]}}